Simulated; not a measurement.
{"formula": "Ca3Au3Sn", "space_group": "C2/m", "property": "electric field gradients and quadrupole couplings", "method": {"name": "r²SCAN", "program": "dft", "known_error": "These runs use's own PAW data, which differ from the ground state's."}, "notes": ["The gradients are for atoms at rest. Vzz is the tensor's principal value of largest size. A coupling is the size of eQVzz/h, for the isotope's tabulated quadrupole moment Q (Stone, IAEA, INDC(NDS)-0833, 2021). A site's number counts its element's sites in the structure's order.", "Spin–orbit coupling is left out, which can move the gradients at and beside Au and Sn. In our tests it moved some heavy elements' by next to nothing, and Bi's in Bi₂Se₃ by over half."], "caution": "Some of these results are doubtful; see the notes after them.", "values": {"sites": {"Ca1": {"Vzz_1e21_V_per_m2": 1.61, "asymmetry": 0.67, "isotope": "43Ca", "quadrupole_coupling_size_MHz": 1.59, "highest_NQR_line_MHz": 0.325}, "Ca2": {"Vzz_1e21_V_per_m2": -1.01, "asymmetry": 0.91, "isotope": "43Ca", "quadrupole_coupling_size_MHz": 0.997, "highest_NQR_line_MHz": 0.195}, "Ca3": {"Vzz_1e21_V_per_m2": -0.47, "asymmetry": 0.07, "isotope": "43Ca", "quadrupole_coupling_size_MHz": 0.459, "highest_NQR_line_MHz": 0.098}, "Au1": {"Vzz_1e21_V_per_m2": 17.5, "asymmetry": 0.06, "Vzz_axis": "towards a neighbouring Sn", "isotope": "197Au", "quadrupole_coupling_size_MHz": 231, "highest_NQR_line_MHz": 116}, "Au2": {"Vzz_1e21_V_per_m2": 13.0, "asymmetry": 0.25, "Vzz_axis": "along b", "isotope": "197Au", "quadrupole_coupling_size_MHz": 171, "highest_NQR_line_MHz": 86.5}, "Au3": {"Vzz_1e21_V_per_m2": -20.0, "asymmetry": 0.65, "Vzz_axis": "towards a neighbouring Sn", "isotope": "197Au", "quadrupole_coupling_size_MHz": 264, "highest_NQR_line_MHz": 141}, "Sn": {"Vzz_1e21_V_per_m2": 12.0, "asymmetry": 0.12}}}, "structure": {"cell": {"a": 11.366, "b": 4.392, "c": 15.009, "beta": 109.11}, "sites": [["Ca", "4i", 0.019, 0, 0.3836], ["Ca", "4i", 0.1105, 0, 0.9236], ["Ca", "4i", 0.2398, 0, 0.2243], ["Au", "4i", 0.3705, 0, 0.4573], ["Au", "4i", 0.3858, 0, 0.9245], ["Au", "4i", 0.486, 0, 0.7746], ["Sn", "4i", 0.2689, 0, 0.61]], "relaxed_in": "r²SCAN", "starting_structure": "a calculated one from the Alexandria database"}, "ground_state": {"method": "r²SCAN", "program": "dft", "energy_above_hull_meV_per_atom": 76, "magnetic_order": "none"}, "notes_on_the_results": {"notes": ["By Löwdin's projections in the DFT code, Au1's d orbitals hold 9.64 electrons, and dxy + dx²−y² − (dxz + dyz)/2 − dz² is −0.01, with z along the axis of Vzz; Au2's d orbitals hold 9.73 electrons, and dxy + dx²−y² − (dxz + dyz)/2 − dz² is 0.00, with z along the axis of Vzz; Au3's d orbitals hold 9.71 electrons, and dxy + dx²−y² − (dxz + dyz)/2 − dz² is +0.03, with z along the axis of Vzz. These counts move charge from anions to cations, so they compare only between sites with like neighbours, and to about 0.03 electron. A positive imbalance makes Vzz more positive, but uneven p orbitals, which aren't counted, often outweigh it.", "The gradient at Au1, Au2 and Au3 is less sure than the known error says. Those of linear gold(I) were 11 to 38% too small, and those of square-planar gold(III) up to 1.9 mm/s off, most of all where the measured one is near zero.", "At Ca1, Ca2, Ca3 and Sn, a coarser mesh of k-points may change the gradient by up to a quarter, or by 0.04 × 10²¹ V/m² where it is small.", "Where the asymmetry is near 1, Vzz's sign and axis say little.", "The remaining notes are on the crystal's structure and ground state.", "The crystal lies 76 meV per atom above another structure of this formula, one built by analogy with a form of Ca₃Au₃In, in space group Pnma."]}, "run_times": {"this_property": ["r²SCAN single point with electric field gradients (14 atoms, 576 k-points): 46 s on 16 vCPUs (Intel Xeon).", "r²SCAN single point with electric field gradients on a coarser k-mesh as a check (14 atoms, 288 k-points): 2.4 min on 4 vCPUs (Intel Xeon).", "r²SCAN single point (14 atoms, 288 k-points): 47 s on 16 vCPUs (Intel Xeon).", "Together these used 35 vCPU-minutes."]}}